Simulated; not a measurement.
{"formula": "K4Y3InS8", "space_group": "R-3m", "property": "effective masses", "method": {"name": "r²SCAN+rVV10 without spin–orbit coupling or phonons, as the bare bands' conductivity masses, averaged over each edge's carriers at 300 K", "program": "The DFT code and BoltzTraP2 26.3.1", "known_error": "In our tests against HSE06 with spin–orbit coupling, r²SCAN's mean masses were 8% off for the electrons of 12 semiconductors and 13% off for the holes of nine, which were mostly too light."}, "notes": ["A carrier's mass is the harmonic mean over directions.", "The distance to the next band is the least at one k-point, among the states within 0.1 eV of the edge.", "Spin–orbit coupling on its heavy atoms can change the masses markedly.", "Spin–orbit coupling splits a degenerate valence top, and can make the holes' density-of-states mass lighter.", "The calculated cell is nearly 4 copies of a smaller one. That folds the bands, so the next band can be the same one, brought from another wavevector.", "The remaining notes are on the crystal's structure and ground state.", "The gap in r²SCAN+rVV10 is typically 20 to 30% too narrow, by our tests."], "values": {"electron_mass_mₑ": 0.35, "electron_masses_by_direction_mₑ": {"in the ab plane": 0.26, "along c": 1.0}, "electron_density_of_states_mass_mₑ": 0.39, "effective_density_of_conduction_states_at_300_K_per_cm3": 6.1e+18, "distance_to_the_next_conduction_band_eV": 1.11, "hole_mass_mₑ": 1.1, "hole_masses_by_direction_mₑ": {"in the ab plane": 0.77, "along c": 4.0}, "hole_density_of_states_mass_mₑ": 1.9, "effective_density_of_valence_states_at_300_K_per_cm3": 6.7e+19, "distance_to_the_next_valence_band_eV": 0.0}, "structure": {"cell": {"a": 7.981, "c": 21.827}, "sites": [["K", "3a", 0, 0, 0], ["K", "9e", 0.5, 0, 0], ["Y", "9d", 0.5, 0, 0.5], ["In", "3b", 0, 0, 0.5], ["S", "6c", 0, 0, 0.2349], ["S", "18h", 0.1633, 0.8367, 0.5676]], "relaxed_in": "r²SCAN+rVV10", "starting_structure": "a calculated one from the Alexandria database"}, "ground_state": {"method": "r²SCAN+rVV10", "program": "dft", "energy_above_hull_meV_per_atom": 23, "magnetic_order": "none"}, "notes_on_the_results": {"notes": ["Two bands meet at the valence top, to within 5 meV."]}, "run_times": {"this_property": ["r²SCAN+rVV10 single point with band energies, 5 runs (16 atoms, 3×3×3 k-mesh): from 6 s (bands at 24 k-points) to 18 s (bands at 320 k-points) on 16 vCPUs (Intel Xeon), summing to 62 s.", "r²SCAN+rVV10 single point with band energies (16 atoms, 3×3×3 k-mesh, bands at 18 k-points): 10 s on 4 vCPUs (Intel Xeon).", "BoltzTraP2, band interpolation and Boltzmann transport (16 atoms, 5 bands, 213 irreducible k-points): 8 s on 4 vCPUs (AMD EPYC).", "Together these used 18 vCPU-minutes."]}}